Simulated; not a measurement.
{"formula": "GdYO2Te", "space_group": "I4mm", "property": "refractive index and optical absorption", "method": {"name": "r²SCAN by independent particles, moved to HSE06's gap, without excitons, local fields, phonons or spin–orbit coupling", "program": "dft", "known_error": "We have no test on magnets, and in our tests on 54 other crystals with direct gaps over 1.2 eV, it missed the refractive index measured below the gap by 3% on average."}, "notes": ["In a magnet one shift for all transitions is crude, and those within an ion's own shell, which colour many such crystals, are missing. If p, d or f levels of Te form a band edge, spin–orbit coupling mixes them, which can brighten a weak or forbidden transition, though not one that parity forbids, and can shrink the spread between polarisations. r²SCAN misplaces the f levels of Gd, so the transitions from or to them are unreliable.", "The onsets share the error of HSE06's gap. In our tests on 150 semiconductors to which it gave 1 to 4 eV, HSE06 missed the measured gap by 0.3 eV on average, and was up to about 1 eV too narrow in ionic ones.", "The remaining notes are on the crystal's structure and ground state.", "The gap in r²SCAN is typically 20 to 30% too narrow, by our tests.", "r²SCAN can choose the wrong magnetic order, or give one to a crystal that really has none."], "caution": "Some of these results are doubtful; see the notes after them.", "values": {"refractive_index_at_long_wavelengths": 2.53, "electronic_permittivity": 6.4, "refractive_index_at_589_nm": 2.73, "refractive_index_at_589_nm_by_polarisation": {"across c": 2.85, "along c": 2.49}, "birefringence_at_long_wavelengths": 0.233, "birefringence_at_589_nm": 0.354, "abbe_number": null, "onset_of_direct_absorption_at_1_per_μm_eV": 2.84, "onset_above_band_gap_eV": 1.02, "onset_of_direct_absorption_at_10_per_μm_eV": 2.96, "direct_absorption_at_589_nm_per_μm": 0, "efficiency_of_an_ideal_solar_cell_0.5_μm_thick_by_direct_absorption_percent": 8.3}, "structure": {"cell": {"a": 3.943, "c": 12.542}, "sites": [["Gd", "2a", 0, 0, 0], ["Y", "2a", 0, 0, 0.3245], ["O", "4b", 0, 0.5, 0.4096], ["Te", "2a", 0, 0, 0.6618]], "relaxed_in": "r²SCAN", "starting_structure": "a calculated one from the Open Quantum Materials Database"}, "ground_state": {"method": "r²SCAN", "program": "dft", "energy_above_hull_meV_per_atom": 1, "magnetic_order": "antiferromagnetic"}, "notes_on_the_results": {"notes": ["Every transition is moved up by 0.28 eV, which makes the least direct gap 2.19 eV, as in HSE06. The band gap in HSE06 is 1.82 eV, and without phonons nothing is absorbed between the two.", "The transition across r²SCAN's least direct gap is weak: its Kane energy 2|p|²/m is 0.13 eV, as a mean over polarisations (0.19 across c and 0.00 along c). That is summed over the 2 transitions within about 0.03 eV of the lowest. The first transition at that point whose mean Kane energy is 1 eV or more lies 0.74 eV higher.", "Direct absorption that is under 1 per μm, but can still matter in a thick piece, begins at the least direct gap of 2.19 eV.", "Some polarisation reaches 1 per μm at 2.34 eV, but from 2.46 to 2.79 eV none does, and only at 2.96 eV do they all. By axis, it is first reached at 2.35 eV across c and 2.96 eV along c. In between, the strongest absorption falls back to 0.71 per μm, at 2.68 eV.", "Up to 9 eV, the mean ε₂, smoothed by 0.1 eV, has peaks of 2.9 at 3.1 eV, 8.3 at 4.7 eV and 10 at 6.1 eV.", "The mean index rises by 0.1853 from 656 to 486 nm, for an Abbe number of 9.4, which doesn't count, since the crystal absorbs at or near those wavelengths.", "Sunlight (AM1.5G) offers 19.2 mA/cm² above the band gap of 1.82 eV, of which a film 500 nm thick on a mirror, with no reflection at its front, absorbs 6.0 by direct transitions. With only the radiative loss of a perfect absorber with that gap, a film's efficiency would be 8.3%. With so indirect a gap a real film also absorbs with a phonon's help, as silicon does, and could be far more efficient.", "A weaker band lies below the main absorption, and the onset at 1 per μm may be either's."]}, "run_times": {"this_property": ["HSE06 single point with band energies (10 atoms, 36 k-points, bands at 1 k-point, spin-polarised): 28 s on 16 vCPUs (Intel Xeon).", "PBEsol+U single point (10 atoms, 3×3×3 k-mesh, spin-polarised): 10 s on 4 vCPUs (Intel Xeon).", "HSE06 single point (10 atoms, 36 k-points, spin-polarised): 28 s on 16 vCPUs (Intel Xeon).", "r²SCAN single point with independent-particle optics (10 atoms, 200 k-points, 100-point k-mesh for the optics, 130 bands, k·p interpolation between the k-points, spin-polarised): 6.0 min on 4 vCPUs (Intel Xeon).", "r²SCAN single point with independent-particle optics (10 atoms, 200 k-points, 1 k-point for the optics, 51 empty bands, spin-polarised): 5.5 min on 4 vCPUs (Intel Xeon).", "Together these used 62 vCPU-minutes."]}}